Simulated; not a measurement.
{"series": "Core levels after a step on bare InP(110): HY dissociates at a bond to H", "what_changes": "the molecule HY", "about": "These values are gathered from the members' own records, and the series may have further members that aren't given here. A pair of members is compared in the methods that have both. The methods disagree on it if two put it in opposite orders, each by more than any stated margin, and it's otherwise too close to tell if one is within that margin. Signs are counted likewise. A percentage is null where the mean size is within the margin. Agreement between methods doesn't show that they're right.", "quantities": [{"quantity": "shift from the substrate's own line, of a surface atom that the species has changed, in eV", "methods_and_checks": ["Plane-wave PAW DFT in VASP 6.6.1, as the difference of total energies with and without a core hole, corrected on a surface for the hole's periodic images. Each functional takes the same structure, which r²SCAN+rVV10 in our DFT code relaxed, mostly from a learned potential's proposal. Each element's binding energies are tied to one measured line, so the functionals' agreement on their size shows little, and it's their changes between members that test them. The runs have a frozen core, and on our test molecules r²SCAN's 2p shifts of Al, Si, P and S were on average 6 to 7% larger than all-electron PySCF's, by up to 0.6 eV, and some metals' were off by as large a share or more. A small shift whose initial- and final-state parts nearly cancel can be off by a larger one. A member with unlike atoms of an element gives the sort that its note names. Unless the quantity names an element, that atom can be of another element from one member to the next, as the one that binds comes first. Outside metals each face has its own zero, its vacuum level, so a change of binding energy between faces includes that of their potentials, and spectra wouldn't show it as it stands. Members can differ in their site and coverage, and their own records have the known errors."], "members": [{"member": "H₂", "note": "3d5/2 of surface In bonded to H and 3 P; its sort is unchecked against measurements", "r²SCAN": -0.2, "HSE06": -0.21, "PBEsol": -0.15}, {"member": "H₂O", "note": "3d5/2 of surface In bonded to 3 P, and to O of the species; its sort is unchecked against measurements", "r²SCAN": -0.34, "HSE06": -0.33, "PBEsol": -0.3}, {"member": "H₂S", "note": "3d5/2 of surface In bonded to 3 P, and to S of the species; its sort is unchecked against measurements", "r²SCAN": -0.15, "HSE06": -0.14, "PBEsol": -0.11}, {"member": "MeOH", "note": "3d5/2 of surface In bonded to 3 P, and to O of the species; its sort is unchecked against measurements", "r²SCAN": -0.33, "HSE06": -0.32, "PBEsol": -0.29}, {"member": "NH₃", "note": "3d5/2 of surface In bonded to 3 P, and to N of the species; its sort is unchecked against measurements", "r²SCAN": -0.35, "HSE06": -0.35, "PBEsol": -0.29}, {"member": "N₂H₄", "note": "3d5/2 of surface In bonded to 3 P, and to N of the species; its sort is unchecked against measurements", "r²SCAN": -0.11, "HSE06": -0.1, "PBEsol": -0.09}], "agreement": {"margin": 0.1, "all methods": {"on_each_member's_sign": {"agree": 5, "disagree": 0, "too_close_to_tell": 1}, "on_each_pair's_order": {"agree": 9, "disagree": 0, "too_close_to_tell": 6}}, "HSE06 against r²SCAN": {"on_each_member's_sign": {"agree": 5, "disagree": 0, "too_close_to_tell": 1}, "on_each_pair's_order": {"agree": 9, "disagree": 0, "too_close_to_tell": 6}, "mean_difference": 0.005, "mean_absolute_difference_as_percent_of_the_mean_size": 3.4, "mean_absolute_difference_in_changes_between_members_as_percent_of_their_mean_size": 6.8}, "PBEsol against r²SCAN": {"on_each_member's_sign": {"agree": 5, "disagree": 0, "too_close_to_tell": 1}, "on_each_pair's_order": {"agree": 9, "disagree": 0, "too_close_to_tell": 6}, "mean_difference": 0.0417, "mean_absolute_difference_as_percent_of_the_mean_size": 16.9, "mean_absolute_difference_in_changes_between_members_as_percent_of_their_mean_size": 12.1}}}, {"quantity": "O 1s binding energy from the clean face's vacuum level, in eV", "methods_and_checks": ["Plane-wave PAW DFT in VASP 6.6.1, as the difference of total energies with and without a core hole, corrected on a surface for the hole's periodic images. Each functional takes the same structure, which r²SCAN+rVV10 in our DFT code relaxed, mostly from a learned potential's proposal. Each element's binding energies are tied to one measured line, so the functionals' agreement on their size shows little, and it's their changes between members that test them. The runs have a frozen core, and on our test molecules r²SCAN's 2p shifts of Al, Si, P and S were on average 6 to 7% larger than all-electron PySCF's, by up to 0.6 eV, and some metals' were off by as large a share or more. A small shift whose initial- and final-state parts nearly cancel can be off by a larger one. A member with unlike atoms of an element gives the sort that its note names. Unless the quantity names an element, that atom can be of another element from one member to the next, as the one that binds comes first. Outside metals each face has its own zero, its vacuum level, so a change of binding energy between faces includes that of their potentials, and spectra wouldn't show it as it stands. Members can differ in their site and coverage, and their own records have the known errors."], "members": [{"member": "H₂O", "note": "1s of O in OH, bonded to H, and to In of the surface; its sort is unchecked against measurements", "r²SCAN": 534.61, "HSE06": 534.51, "PBEsol": 534.68}, {"member": "MeOH", "note": "1s of O in CH3O, bonded to C, and to In of the surface; its sort is unchecked against measurements", "r²SCAN": 534.54, "HSE06": 534.45, "PBEsol": 534.7}], "agreement": {"margin": 0.1, "all methods": {"on_each_member's_sign": {"agree": 2, "disagree": 0}, "on_each_pair's_order": {"agree": 0, "disagree": 0, "too_close_to_tell": 1}}, "HSE06 against r²SCAN": {"on_each_member's_sign": {"agree": 2, "disagree": 0}, "on_each_pair's_order": {"agree": 0, "disagree": 0, "too_close_to_tell": 1}, "mean_difference": -0.095, "mean_absolute_difference_as_percent_of_the_mean_size": 0.0, "mean_absolute_difference_in_changes_between_members_as_percent_of_their_mean_size": null}, "PBEsol against r²SCAN": {"on_each_member's_sign": {"agree": 2, "disagree": 0}, "on_each_pair's_order": {"agree": 0, "disagree": 0, "too_close_to_tell": 1}, "mean_difference": 0.115, "mean_absolute_difference_as_percent_of_the_mean_size": 0.0, "mean_absolute_difference_in_changes_between_members_as_percent_of_their_mean_size": null}}}, {"quantity": "N 1s binding energy from the clean face's vacuum level, in eV", "methods_and_checks": ["Plane-wave PAW DFT in VASP 6.6.1, as the difference of total energies with and without a core hole, corrected on a surface for the hole's periodic images. Each functional takes the same structure, which r²SCAN+rVV10 in our DFT code relaxed, mostly from a learned potential's proposal. Each element's binding energies are tied to one measured line, so the functionals' agreement on their size shows little, and it's their changes between members that test them. The runs have a frozen core, and on our test molecules r²SCAN's 2p shifts of Al, Si, P and S were on average 6 to 7% larger than all-electron PySCF's, by up to 0.6 eV, and some metals' were off by as large a share or more. A small shift whose initial- and final-state parts nearly cancel can be off by a larger one. A member with unlike atoms of an element gives the sort that its note names. Unless the quantity names an element, that atom can be of another element from one member to the next, as the one that binds comes first. Outside metals each face has its own zero, its vacuum level, so a change of binding energy between faces includes that of their potentials, and spectra wouldn't show it as it stands. Members can differ in their site and coverage, and their own records have the known errors."], "members": [{"member": "NH₃", "note": "1s of N in NH2, bonded to 2 H, and to In of the surface; its sort is unchecked against measurements", "r²SCAN": 401.53, "HSE06": 401.48, "PBEsol": 401.63}, {"member": "N₂H₄", "note": "1s of N in H3N2, bonded to 2 H and N, and to In of the surface; its sort is unchecked against measurements", "r²SCAN": 404.91, "HSE06": 404.88, "PBEsol": 404.94}], "agreement": {"margin": 0.1, "all methods": {"on_each_member's_sign": {"agree": 2, "disagree": 0}, "on_each_pair's_order": {"agree": 1, "disagree": 0}}, "HSE06 against r²SCAN": {"on_each_member's_sign": {"agree": 2, "disagree": 0}, "on_each_pair's_order": {"agree": 1, "disagree": 0}, "mean_difference": -0.04, "mean_absolute_difference_as_percent_of_the_mean_size": 0.0, "mean_absolute_difference_in_changes_between_members_as_percent_of_their_mean_size": 0.6}, "PBEsol against r²SCAN": {"on_each_member's_sign": {"agree": 2, "disagree": 0}, "on_each_pair's_order": {"agree": 1, "disagree": 0}, "mean_difference": 0.065, "mean_absolute_difference_as_percent_of_the_mean_size": 0.0, "mean_absolute_difference_in_changes_between_members_as_percent_of_their_mean_size": 2.1}}}]}